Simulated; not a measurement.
{"formula": "MnSnO3", "space_group": "R-3", "property": "shifts of the vibrations at Γ with pressure", "method": {"name": "harmonic modes at Γ, from force constants by displacements in r²SCAN+U, in cells with 2% less and more volume, with the shape and atoms relaxed, in the same magnetic order", "program": "The DFT code, with our own scripts for the modes and their slopes", "known_error": "We haven't tested a magnet's slopes against measurement, but in 14 insulators without moments, half of 62 measured slopes, all under 10 cm⁻¹ per GPa, were met within 0.4."}, "notes": ["A Grüneisen parameter is −d ln ν/d ln V, and a slope is that times the frequency over the bulk modulus, both at zero pressure and 0 K.", "In our tests, two codes' Grüneisen parameters differed by up to 0.15 for lines above 170 cm⁻¹, and mostly by up to 0.4 for those from 90 to 150, and none under 90 was compared. For a line near 90 cm⁻¹ that pressure softens fast, they were −5.9 and −4.4.", "Polar modes are taken at their transverse frequencies.", "The values leave out spin–orbit coupling.", "The remaining notes are on the crystal's structure and ground state.", "In our tests on oxides of divalent Mn or Ni, the gap in r²SCAN with a U was mostly too narrow, by up to 1.8 eV.", "r²SCAN+U can choose the wrong magnetic order, or give one to a crystal that really has none."], "values": {"highest_mode_slope_cm-1_per_GPa": 4.7, "highest_mode_gruneisen_parameter": 1.18, "least_gruneisen_parameter_of_modes_from_50_cm-1": 0.54, "modes": [{"frequency_cm-1": 139, "symmetry": "Ag", "allowed_in": "Raman", "gruneisen_parameter": 1.7, "slope_cm-1_per_GPa": 1.6, "kinetic_energy_and_motion": "Sn 58%, Mn 39%"}, {"frequency_cm-1": 184, "symmetry": "Eu", "allowed_in": "infrared", "gruneisen_parameter": 2.2, "slope_cm-1_per_GPa": 2.6, "kinetic_energy_and_motion": "Mn 71%, Sn 27%"}, {"frequency_cm-1": 185, "symmetry": "Eg", "allowed_in": "Raman", "gruneisen_parameter": 1.55, "slope_cm-1_per_GPa": 1.9, "kinetic_energy_and_motion": "Mn 84%"}, {"frequency_cm-1": 186, "symmetry": "Ag", "allowed_in": "Raman", "gruneisen_parameter": 1.29, "slope_cm-1_per_GPa": 1.5, "kinetic_energy_and_motion": "Mn 60%, Sn 38%"}, {"frequency_cm-1": 201, "symmetry": "Au", "allowed_in": "infrared", "gruneisen_parameter": 2.45, "slope_cm-1_per_GPa": 3.2, "kinetic_energy_and_motion": "Mn 65%, O 29%; stretches Mn–O"}, {"frequency_cm-1": 236, "symmetry": "Eg", "allowed_in": "Raman", "gruneisen_parameter": 0.73, "slope_cm-1_per_GPa": 1.1, "kinetic_energy_and_motion": "O 60%, Sn 40%"}, {"frequency_cm-1": 284, "symmetry": "Eg", "allowed_in": "Raman", "gruneisen_parameter": 0.92, "slope_cm-1_per_GPa": 1.7, "kinetic_energy_and_motion": "Sn 48%, O 38%"}, {"frequency_cm-1": 302, "symmetry": "Eu", "allowed_in": "infrared", "gruneisen_parameter": 1.05, "slope_cm-1_per_GPa": 2.0, "kinetic_energy_and_motion": "O 89%"}, {"frequency_cm-1": 333, "symmetry": "Au", "allowed_in": "infrared", "gruneisen_parameter": 0.54, "slope_cm-1_per_GPa": 1.1, "kinetic_energy_and_motion": "O 62%, Sn 28%"}, {"frequency_cm-1": 354, "symmetry": "Ag", "allowed_in": "Raman", "gruneisen_parameter": 0.93, "slope_cm-1_per_GPa": 2.1, "kinetic_energy_and_motion": "O 100%; stretches Mn–O"}, {"frequency_cm-1": 418, "symmetry": "Eg", "allowed_in": "Raman", "gruneisen_parameter": 1.3, "slope_cm-1_per_GPa": 3.5, "kinetic_energy_and_motion": "O 98%; stretches Sn–O"}, {"frequency_cm-1": 442, "symmetry": "Eu", "allowed_in": "infrared", "gruneisen_parameter": 1.48, "slope_cm-1_per_GPa": 4.2, "kinetic_energy_and_motion": "O 92%; stretches Sn–O and Mn–O"}, {"frequency_cm-1": 470, "symmetry": "Au", "allowed_in": "infrared", "gruneisen_parameter": 1.49, "slope_cm-1_per_GPa": 4.5, "kinetic_energy_and_motion": "O 87%; stretches Sn–O and Mn–O"}, {"frequency_cm-1": 507, "symmetry": "Eu", "allowed_in": "infrared", "gruneisen_parameter": 1.43, "slope_cm-1_per_GPa": 4.7, "kinetic_energy_and_motion": "O 94%; stretches Sn–O"}, {"frequency_cm-1": 534, "symmetry": "Ag", "allowed_in": "Raman", "gruneisen_parameter": 1.08, "slope_cm-1_per_GPa": 3.7, "kinetic_energy_and_motion": "O 97%; stretches Sn–O"}, {"frequency_cm-1": 591, "symmetry": "Au", "allowed_in": "infrared", "gruneisen_parameter": 1.07, "slope_cm-1_per_GPa": 4.1, "kinetic_energy_and_motion": "O 100%; stretches Sn–O"}, {"frequency_cm-1": 598, "symmetry": "Eg", "allowed_in": "Raman", "gruneisen_parameter": 1.34, "slope_cm-1_per_GPa": 5.2, "kinetic_energy_and_motion": "O 96%; stretches Sn–O and Mn–O"}, {"frequency_cm-1": 616, "symmetry": "Ag", "allowed_in": "Raman", "gruneisen_parameter": 1.18, "slope_cm-1_per_GPa": 4.7, "kinetic_energy_and_motion": "O 100%; stretches Sn–O and Mn–O"}], "bulk_modulus_GPa": 155, "percent_change_of_axes_for_1_percent_of_volume": {"a": 0.24, "c": 0.52}}, "measured": ["Measured on MnSnO3 (perovskite, Pnma): bulk modulus 196 GPa (high-pressure phase, extrapolated to zero pressure, diamond-anvil powder XRD).", "Measured on MnSnO3 (perovskite, Pnma): bulk modulus 196 GPa (powder, isothermal, high-pressure phase, extrapolated to zero pressure, K' assumed 4, diamond anvil cell XRD)."], "structure": {"cell": {"a": 5.371, "c": 14.531}, "sites": [["Mn", "6c", 0, 0, 0.1376], ["Sn", "6c", 0, 0, 0.3486], ["O", "18f", 0.0172, 0.3089, 0.254]], "relaxed_in": "r²SCAN+U (U = 1.7 eV on Mn)", "starting_structure": "a measured one from the Crystallography Open Database"}, "ground_state": {"method": "r²SCAN+U", "program": "dft", "energy_above_hull_meV_per_atom": 1, "magnetic_order": "antiferromagnetic"}, "notes_on_the_results": {"notes": ["A separate calculation of its harmonic spectrum, by frozen waves, found no imaginary mode at its own wavevectors."]}, "run_times": {"this_property": ["r²SCAN+U relaxation in a fixed cell, 5 runs (10 atoms, 7×7×7 k-mesh, spin-polarised): from 13 s (1 step) to 21 s (4 steps) on 16 vCPUs (AMD EPYC), summing to 80 s.", "r²SCAN+U finite-difference Γ-point phonons with their ground state, 3 runs (10 atoms, 5×5×5 k-mesh, spin-polarised): 86 s to 2.0 min each on 16 vCPUs (AMD EPYC), summing to 5.3 min.", "Together these used 1.8 vCPU-hours."]}}